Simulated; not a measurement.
{"formula": "Co4SnSb12", "space_group": "Im-3", "property": "Mössbauer parameters", "of": {"nucleus": "121Sb"}, "method": {"name": "r²SCAN", "program": "dft", "known_error": "In our tests its isomer shifts missed 16 measured ones by 0.5 mm/s on average, and its quadrupole couplings missed 83 measured ones of various elements, three of them Sb's, by 10% in the median."}, "notes": ["The parameters are for atoms at rest. Velocities are for the γ ray of 37.13 keV. The coupling is eQVzz, for the ground level's tabulated quadrupole moment Q of −543 mb (Stone, IAEA, INDC(NDS)-0833, 2021).", "The isomer shift is against InSb, from the density at the nucleus by a straight line that is fitted to the measured shifts of 16 sites. In our tests that line put InSb itself at +0.47 mm/s, and not at zero. How well it ranks similar crystals hasn't been tested.", "Spin–orbit coupling is left out, which can move the gradients at and beside Sn and Sb. In our tests it moved some heavy elements' by next to nothing, and Bi's in Bi₂Se₃ by over half.", "The remaining notes are on the crystal's structure and ground state.", "r²SCAN puts the magnetic metals Cr, Fe and Co too low in energy beside many of their compounds, so one that has been made can seem unstable, most of all where that element is among its competing phases. r²SCAN puts grey tin, the reference for Sn, about 0.1 eV per atom too far below white tin, the metal (against the real difference in Mehl et al., arXiv:2010.07168). So a metal's formation energy can be about 0.1 eV too high for each Sn atom, as our fit to measured intermetallics also finds, with a wide scatter. That changes its energy above the hull only where elemental Sn is a competing phase."], "structure": {"cell": {"a": 9.137}, "sites": [["Co", "8c", 0.25, 0.25, 0.25], ["Sn", "2a", 0, 0, 0], ["Sb", "24g", 0, 0.1583, 0.3324]], "relaxed_in": "r²SCAN", "starting_structure": "a calculated one from the Materials Project"}, "values": {"sites": {"Sb": {"isomer_shift_mm_per_s": -1.0, "quadrupole_coupling_mm_per_s": 7.85, "Vzz_1e21_V_per_m2": -17.9, "asymmetry": 0.69, "Vzz_axis": "along ⟨100⟩"}}}, "ground_state": {"method": "r²SCAN", "program": "dft", "energy_above_hull_meV_per_atom": 86, "magnetic_order": "none"}, "notes_on_the_results": {"notes": ["By Löwdin's projections, Sb's valence shell holds 1.73 s and 3.30 p electrons, of which the p orbital along the axis of Vzz holds 1.21 electrons, and the two across it 1.04 each on average. These counts move charge from anions to cations, so they compare only between sites with like neighbours, and to about 0.03 electron. In our tests an imbalance of under 0.2 electron followed the gradient poorly. In a few test crystals an s electron was worth about −19 mm/s of shift, and a p electron +1."]}, "run_times": {"this_property": ["r²SCAN single point with electric field gradients (17 atoms, 8×8×8 k-mesh): 12 s on 16 vCPUs (AMD EPYC).", "r²SCAN single point with electric field gradients (17 atoms, 256 k-points): 28 s on 4 vCPUs (Intel Xeon).", "r²SCAN single point (17 atoms, 256 k-points): 39 s on 4 vCPUs (AMD EPYC).", "Together these used 7.7 vCPU-minutes."]}}